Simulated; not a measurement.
{"formula": "VRh2Zn", "space_group": "Fm-3m", "property": "orbital make-up of the electronic states", "method": {"name": "r²SCAN, with Löwdin's projections of the states", "program": "our DFT code", "known_error": "In our tests on 61 crystals, our DFT code and VASP agreed within 0.05 eV on a centre and 1 point on a share nine times in ten, but another choice of orbitals often changes a share by 10 to 60% of itself, and typically moves a centre by 0.1 eV, or by 0.3 for an early metal's d and 0.7 for a metal's p."}, "notes": ["Our DFT code projects the states on free atoms' orbitals, made orthogonal by Löwdin's method, and our own script averages over energy, so counts and shares are approximate.", "A shell's centre is the mean energy of the middle 80% of its filled states, over all its element's atoms, and its marks are the means around their 10% and 90% points. Its count includes its share of the bonds, so a formally empty shell has one too.", "In our tests against measurement (in arXiv:1505.05245 and arXiv:2007.11150), r²SCAN put the d states of Zn and Cd 1.6 to 3.2 eV too high.", "Energies are from the Fermi level, and states are counted down to −12 eV, or −17 for V 3d and Zn 3d. A shell may have gaps between its marks, so its centre is a mean and needn't be a level. Weight in a distant band can pull a mark far out, and the centre too.", "Densities of states are of both spins, and are converged to about 5%, except beside narrow peaks and in dips. Those at the Fermi level are averaged over about 0.1 eV, so beside a steep edge they take in its tail.", "The rest of the states lies in shells that aren't named, such as most elements' outer s, or in no orbital, as between the atoms. Most metals' empty p shells aren't projected on, so their neighbours' counts and shares take in part of that weight.", "The remaining notes are on the crystal's structure and ground state.", "r²SCAN can give a metal moments that are too large, or that the real one lacks, and can choose the wrong order."], "caution": "The crystal's structure or ground state is in some doubt; see the notes after the results.", "values": {"filled_shells": {"V 3d": {"electrons_per_atom": 3.8, "centre_eV": -2.64, "lower_mark_eV": -5.1, "upper_mark_eV": -0.4}, "Rh 4d": {"electrons_per_atom": 8.4, "centre_eV": -3.25, "lower_mark_eV": -5.4, "upper_mark_eV": -1.5}, "Zn 3d": {"electrons_per_atom": 10.0, "centre_eV": -7.45, "lower_mark_eV": -7.6, "upper_mark_eV": -6.5}}, "states_at_the_fermi_level_per_eV_per_atom": 0.59, "mean_states_per_eV_per_atom_in_ranges_from_the_fermi_level": {"−1.5 to 0 eV": 0.51, "−0.3 to 0 eV": 0.56, "0 to 0.3 eV": 0.9, "0 to 1.5 eV": 1.19}, "shares_at_the_fermi_level_percent": {"V 3d": 47, "Rh 4d": 45, "the rest": 8}, "states_at_the_fermi_level_per_eV_per_atom_of_its_element": {"V 3d": 1.12, "Rh 4d": 0.53, "Zn 3d": 0.007}}, "structure": {"cell": {"a": 5.988}, "sites": [["V", "4a", 0, 0, 0], ["Rh", "8c", 0.25, 0.25, 0.25], ["Zn", "4b", 0.5, 0.5, 0.5]], "relaxed_in": "r²SCAN", "starting_structure": "a calculated one from the Materials Project"}, "ground_state": {"method": "r²SCAN", "program": "our DFT code", "energy_above_hull_meV_per_atom": 20, "magnetic_order": "ferromagnetic", "kind_of_order_is_decided_in_this_method": false}, "notes_on_the_results": {"notes": ["Within 1.5 eV of the Fermi level the density of states, per eV and atom and averaged over about 0.1 eV, is highest (1.91) at +0.65 eV. It stays above half of that from +0.18 to +0.93 eV. Within 1.5 eV of the Fermi level it is lowest (0.18) at −0.60 eV.", "The remaining notes are on the crystal's structure and ground state.", "The magnetic order is undecided, since no other order was obtained on this structure.", "A distortion to a lower symmetry strains the crystal by up to 0.9% and shifts atoms by up to 0.05 Å, which is averaged out in the structure that is given."]}, "run_times": {"this_property": ["Our DFT code, r²SCAN single point with density of states (16 atoms, 7×7×7 k-mesh, 12×12×12 k-mesh for the density of states, spin-polarised): 1.7 min on 16 vCPUs (AMD EPYC)."]}}